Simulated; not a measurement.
{"material": "amorphous Al₁O₁.₀₉N₀.₂₇ on monolayer WSe₂", "family": "amorphous insulators on monolayer channels", "design": {"channel": "WSe2", "host": "Al", "guest": null, "share": 0.3, "nitrogen": 0.2}, "what": "one periodic stack of amorphous Al₁O₁.₀₉N₀.₂₇ and monolayer WSe₂, with two interfaces", "formula": "Al64W12H8N18O73Se24", "method": "A stack is periodic, with one perfect trigonal prismatic sheet of 12 formula units between the two faces of a film of the insulator. The film was melted and quenched alone by the learned potential PET-MAD, with every mass set to 25 u, and four hydrogens on each face, which extra anions balance (two H₂O in an oxide). Restraints kept it within 21 Å, the anions apart, and each hydrogen on an anion near its face. That potential, with D3's dispersion, laid the sheet on the film and set the stack's height. Then r²SCAN+rVV10 relaxed its atoms for up to about eight steps at Γ, and r²SCAN at one other k-point lined up the sheet and the film's middle by the potentials at their atoms. The insulator's edges are medians over 6 cells of the glass alone, which PET-MAD quenched and r²SCAN relaxed. They are from PBE0 with 1/ε∞ of exact exchange, in one snapshot of PET-MAD's zero-point and 300 K vibrations. The sheet is cut from the 2H crystal, as r²SCAN+rVV10 relaxes that. Its edges are the free sheet's in HSE06, each moved as spin–orbit coupling moves r²SCAN's. The code is our DFT code, but for the crystal, the spin–orbit shifts and the glass's ε∞, which are VASP's.", "check_against_measurements": {"summary": "This method failed its check, against 20 barriers for holes by photoemission on MoS₂ and WS₂ of one or more layers. A change of insulator was 1.31 eV off (root mean square), where 0.5 was allowed and predicting no change gives 1.28. The values were 1.0 eV off, and the worst, one each of TiO₂ and ZnO, 2.5 eV. Three changes of channel on silica were 0.95 eV off, against 0.57. Six conduction edges by internal photoemission were from 0.4 eV too low to 1.4 eV too high. These figures are from before hydrogen was tethered to the anions in the melt. The channel's gap, which the barrier for electrons subtracts, is unchecked, as are the density, the permittivity and the bonds.", "properties": {}}, "caveats": ["The barriers rest on the dipoles of the film's faces, which the potential and the assumed amount of hydrogen set, and the standard errors leave that out. The potential feels no long-range field, and nothing keeps a film unpolarised. So a stack's barriers are for the film's middle, between faces whose own can differ by 2 eV. An insulator that is grown on a sheet may meet it quite differently, and its screening of the sheet's gap isn't included.", "A stack has a gap if r²SCAN gives it over 0.3 eV at its one k-point. The others are averaged in, and the mean is unsound if they are the majority.", "By our own rule, a cell is partly crystallised if its cations' strongest Bragg peak is over half a perfect crystal's. Glassy ones have 0.15 to 0.4 of it, and some lie between.", "The hybrid's gaps of these glasses can miss those of real films by about 2 eV either way. Silica's is 9.9 eV against a measured 8.9 (Afanas'ev and Stesmans, 2000).", "The quick quench leaves defects in some films, such as molecules of water, or silicon with under four anions."], "this_stack": {"electron_barrier_ev": 1.084, "hole_barrier_ev": 3.082, "r2scan_gap_at_one_k_point_ev": 1.928}, "mean_of_all_stacks": {"electron_barrier_ev": 1.09, "hole_barrier_ev": 3.073, "percent_with_a_gap": 100.0}, "partly_crystallised": false, "strongest_bragg_peak_of_the_cations": 0.223, "closest_pair_across_without_hydrogen": {"atoms": "Se–O", "angstrom": 2.89}, "hydrogens_on_no_anion": 0, "oxygens_with_two_or_more_hydrogens": 0, "quench_ps": 14.4, "structure_from_learned_potential": {"lattice_angstrom": [[11.424, 0.0, 0.0], [-5.712, 9.894, 0.0], [0.0, 0.0, 25.273]], "sites_fractional": [["W", 0.169, 0.6751, 0.0563], ["Se", 0.8344, 0.3385, 0.9912], ["Se", 0.8359, 0.3389, 0.1233], ["W", 0.3355, 0.0055, 0.058], ["Se", 0.0007, 0.6723, 0.9914], ["Se", 0.0023, 0.6718, 0.1232], ["W", 0.1679, 0.1712, 0.0586], ["Se", 0.8342, 0.8376, 0.993], ["Se", 0.835, 0.8386, 0.1238], ["W", 0.3367, 0.505, 0.0575], ["Se", 0.0022, 0.1707, 0.9917], ["Se", 0.0015, 0.1733, 0.1238], ["W", 0.5017, 0.8389, 0.0576], ["Se", 0.1689, 0.505, 0.9916], ["Se", 0.1664, 0.5065, 0.1197], ["W", 0.5024, 0.3392, 0.0587], ["Se", 0.1685, 0.0055, 0.9924], ["Se", 0.1685, 0.0048, 0.1241], ["W", 0.6671, 0.6709, 0.0584], ["Se", 0.3354, 0.3357, 0.9935], ["Se", 0.3347, 0.3388, 0.1244], ["W", 0.8353, 0.0059, 0.058], ["Se", 0.5023, 0.6721, 0.9919], ["Se", 0.5006, 0.6718, 0.1239], ["W", 0.6694, 0.1723, 0.0575], ["Se", 0.3368, 0.841, 0.991], ["Se", 0.3347, 0.8382, 0.1234], ["W", 0.8346, 0.505, 0.0577], ["Se", 0.5021, 0.1728, 0.9923], ["Se", 0.5039, 0.1725, 0.1234], ["W", 0.0022, 0.8386, 0.0581], ["Se", 0.6674, 0.5048, 0.9923], ["Se", 0.6693, 0.5058, 0.1243], ["W", 0.9996, 0.3365, 0.0565], ["Se", 0.6692, 0.0055, 0.9917], ["Se", 0.6685, 0.0055, 0.1235], ["Al", 0.6509, 0.3987, 0.5777], ["O", 0.3806, 0.5922, 0.6903], ["Al", 0.9607, 0.8567, 0.4061], ["O", 0.2871, 0.7345, 0.3392], ["Al", 0.0789, 0.0498, 0.833], ["O", 0.5945, 0.8131, 0.3674], ["Al", 0.8761, 0.022, 0.6554], ["N", 0.6924, 0.2381, 0.2857], ["N", 0.51, 0.1224, 0.8474], ["O", 0.5143, 0.4577, 0.6905], ["N", 0.1187, 0.1532, 0.2774], ["Al", 0.6047, 0.0843, 0.5518], ["O", 0.806, 0.9675, 0.5895], ["O", 0.8295, 0.5227, 0.2405], ["Al", 0.5206, 0.7583, 0.6981], ["O", 0.4548, 0.7897, 0.4478], ["Al", 0.1635, 0.3698, 0.8586], ["O", 0.0704, 0.5477, 0.4198], ["O", 0.9378, 0.4659, 0.5143], ["Al", 0.5591, 0.1693, 0.4494], ["O", 0.7858, 0.1825, 0.5478], ["Al", 0.8652, 0.0774, 0.5308], ["Al", 0.807, 0.6456, 0.2739], ["Al", 0.4501, 0.2901, 0.7143], ["O", 0.6195, 0.6862, 0.4662], ["N", 0.1793, 0.7794, 0.5051], ["Al", 0.7869, 0.1381, 0.2931], ["O", 0.1472, 0.2278, 0.8221], ["O", 0.2657, 0.0175, 0.3315], ["O", 0.5664, 0.357, 0.7671], ["O", 0.3899, 0.113, 0.2409], ["N", 0.3473, 0.4003, 0.491], ["N", 0.4445, 0.3306, 0.2856], ["Al", 0.7174, 0.8067, 0.3217], ["N", 0.0495, 0.1898, 0.5389], ["O", 0.3198, 0.4244, 0.8889], ["O", 0.7905, 0.7741, 0.382], ["O", 0.3973, 0.591, 0.3179], ["Al", 0.6165, 0.2452, 0.7982], ["Al", 0.2003, 0.0035, 0.7524], ["N", 0.3598, 0.994, 0.7542], ["Al", 0.4993, 0.055, 0.7089], ["O", 0.951, 0.98, 0.8777], ["Al", 0.186, 0.6483, 0.813], ["Al", 0.9508, 0.5236, 0.6421], ["Al", 0.6328, 0.8009, 0.5773], ["Al", 0.1422, 0.2089, 0.7515], ["O", 0.0543, 0.7702, 0.3775], ["O", 0.28, 0.8028, 0.8423], ["Al", 0.4089, 0.857, 0.6161], ["Al", 0.3629, 0.8736, 0.4717], ["O", 0.0132, 0.3543, 0.8807], ["O", 0.892, 0.8289, 0.2818], ["O", 0.8801, 0.4126, 0.349], ["O", 0.2011, 0.0011, 0.8262], ["O", 0.7572, 0.7331, 0.5648], ["O", 0.8718, 0.1836, 0.6696], ["O", 0.0567, 0.138, 0.6452], ["Al", 0.1537, 0.329, 0.4957], ["O", 0.5135, 0.0309, 0.4912], ["O", 0.2898, 0.2238, 0.3867], ["Al", 0.2846, 0.8258, 0.7228], ["Al", 0.8007, 0.4432, 0.4753], ["O", 0.4772, 0.6757, 0.5451], ["Al", 0.7467, 0.6684, 0.5015], ["O", 0.5629, 0.9258, 0.5793], ["O", 0.5612, 0.2155, 0.5677], ["N", 0.81, 0.6624, 0.752], ["O", 0.7292, 0.2881, 0.4432], ["N", 0.2251, 0.46, 0.2369], ["O", 0.2577, 0.7014, 0.6024], ["Al", 0.8743, 0.4127, 0.2761], ["Al", 0.278, 0.5189, 0.7465], ["Al", 0.6436, 0.8436, 0.4378], ["Al", 0.7977, 0.8203, 0.7332], ["O", 0.0087, 0.5607, 0.8137], ["O", 0.9296, 0.5433, 0.7092], ["O", 0.2773, 0.185, 0.7292], ["N", 0.4588, 0.8792, 0.6868], ["O", 0.1553, 0.3509, 0.7164], ["O", 0.4213, 0.4936, 0.7799], ["N", 0.9927, 0.6973, 0.6226], ["Al", 0.3491, 0.9755, 0.8284], ["O", 0.9172, 0.2499, 0.7798], ["Al", 0.4903, 0.494, 0.3189], ["Al", 0.4127, 0.6996, 0.3745], ["O", 0.0692, 0.564, 0.2751], ["O", 0.6456, 0.6404, 0.2901], ["Al", 0.4255, 0.5992, 0.4819], ["Al", 0.9495, 0.5804, 0.3767], ["O", 0.3076, 0.4488, 0.6035], ["Al", 0.9342, 0.3729, 0.8257], ["O", 0.7973, 0.4083, 0.6066], ["O", 0.5408, 0.1572, 0.3787], ["Al", 0.8678, 0.5392, 0.7753], ["Al", 0.4181, 0.3541, 0.4318], ["O", 0.0426, 0.0234, 0.7609], ["Al", 0.4029, 0.1325, 0.6062], ["O", 0.1238, 0.8352, 0.72], ["N", 0.5396, 0.48, 0.3876], ["N", 0.0689, 0.9289, 0.566], ["N", 0.7863, 0.9991, 0.4653], ["N", 0.0417, 0.4294, 0.6172], ["Al", 0.3727, 0.3699, 0.5599], ["O", 0.3001, 0.2009, 0.5843], ["O", 0.5876, 0.7235, 0.64], ["Al", 0.1247, 0.1407, 0.4094], ["Al", 0.5947, 0.5468, 0.7509], ["O", 0.2382, 0.6643, 0.7449], ["Al", 0.8859, 0.1181, 0.4131], ["Al", 0.1016, 0.593, 0.4886], ["Al", 0.8026, 0.1419, 0.735], ["Al", 0.9645, 0.0024, 0.296], ["O", 0.8882, 0.8503, 0.668], ["O", 0.4822, 0.1854, 0.6706], ["O", 0.8254, 0.5931, 0.3355], ["O", 0.3253, 0.9398, 0.4149], ["Al", 0.7224, 0.2609, 0.3647], ["O", 0.9325, 0.2749, 0.2633], ["Al", 0.4678, 0.5396, 0.6417], ["O", 0.7074, 0.4915, 0.5165], ["Al", 0.3625, 0.1091, 0.3903], ["O", 0.9748, 0.0243, 0.3722], ["Al", 0.2271, 0.8512, 0.3588], ["Al", 0.0994, 0.3034, 0.2757], ["O", 0.1844, 0.5054, 0.5159], ["O", 0.9109, 0.7813, 0.4733], ["O", 0.2095, 0.5037, 0.8124], ["Al", 0.2344, 0.5723, 0.296], ["Al", 0.2172, 0.5355, 0.5878], ["O", 0.8281, 0.5596, 0.4276], ["O", 0.7903, 0.9752, 0.7206], ["Al", 0.9138, 0.8018, 0.601], ["O", 0.5307, 0.4476, 0.592], ["Al", 0.1402, 0.4402, 0.3996], ["Al", 0.9584, 0.7199, 0.6968], ["O", 0.3146, 0.5546, 0.419], ["O", 0.1121, 0.9952, 0.4429], ["Al", 0.2842, 0.1632, 0.2863], ["O", 0.7805, 0.3801, 0.8119], ["O", 0.6525, 0.1523, 0.7433], ["O", 0.6193, 0.7225, 0.7435], ["Al", 0.1645, 0.8131, 0.5851], ["O", 0.137, 0.4162, 0.3322], ["Al", 0.0485, 0.2953, 0.6584], ["O", 0.7939, 0.983, 0.2911], ["O", 0.7942, 0.1499, 0.3648], ["N", 0.3298, 0.9563, 0.6033], ["N", 0.0674, 0.265, 0.429], ["Al", 0.5448, 0.2529, 0.2689], ["Al", 0.1163, 0.1068, 0.582], ["Al", 0.0803, 0.8813, 0.4979], ["Al", 0.896, 0.3498, 0.5697], ["O", 0.4361, 0.2138, 0.4547], ["Al", 0.7164, 0.5904, 0.3852], ["H", 0.0663, 0.6241, 0.249], ["H", 0.1865, 0.4705, 0.2021], ["H", 0.3714, 0.0224, 0.2343], ["H", 0.3127, 0.4623, 0.2276], ["H", 0.403, 0.4729, 0.8176], ["H", 0.5353, 0.1468, 0.8859], ["H", 0.3609, 0.5073, 0.9087], ["H", 0.9295, 0.8977, 0.8955]]}, "structure_after_r2scan": {"lattice_angstrom": [[11.424, 0.0, 0.0], [-5.712, 9.894, 0.0], [0.0, 0.0, 25.273]], "sites_fractional": [["W", 0.2337, 0.7531, 0.0618], ["Se", 0.8994, 0.4166, 0.9969], ["Se", 0.9028, 0.4169, 0.1296], ["W", 0.401, 0.0846, 0.0639], ["Se", 0.065, 0.75, 0.9966], ["Se", 0.0682, 0.7508, 0.1296], ["W", 0.2341, 0.2503, 0.0634], ["Se", 0.8993, 0.9157, 0.998], ["Se", 0.9007, 0.9176, 0.1299], ["W", 0.4022, 0.5841, 0.0631], ["Se", 0.0674, 0.2488, 0.9966], ["Se", 0.0663, 0.2495, 0.1286], ["W", 0.5672, 0.917, 0.0632], ["Se", 0.2346, 0.5843, 0.9963], ["Se", 0.2343, 0.5878, 0.1262], ["W", 0.5694, 0.4178, 0.0655], ["Se", 0.234, 0.0837, 0.9972], ["Se", 0.2327, 0.0834, 0.1294], ["W", 0.7334, 0.7503, 0.0641], ["Se", 0.4051, 0.4163, 0.9991], ["Se", 0.4003, 0.4173, 0.1302], ["W", 0.9002, 0.0833, 0.0631], ["Se", 0.5682, 0.7506, 0.9971], ["Se", 0.5665, 0.7504, 0.1299], ["W", 0.7349, 0.2505, 0.064], ["Se", 0.402, 0.92, 0.9966], ["Se", 0.3998, 0.9166, 0.129], ["W", 0.9011, 0.5835, 0.064], ["Se", 0.5685, 0.252, 0.9985], ["Se", 0.5688, 0.2502, 0.1309], ["W", 0.0667, 0.9165, 0.0635], ["Se", 0.7337, 0.5831, 0.9984], ["Se", 0.7363, 0.5863, 0.1308], ["W", 0.0665, 0.4159, 0.062], ["Se", 0.7339, 0.0842, 0.9971], ["Se", 0.7338, 0.0825, 0.1297], ["Al", 0.6379, 0.3824, 0.5764], ["O", 0.3642, 0.5732, 0.6898], ["Al", 0.9472, 0.8395, 0.4045], ["O", 0.2731, 0.7167, 0.3379], ["Al", 0.0621, 0.031, 0.8311], ["O", 0.5809, 0.7955, 0.3659], ["Al", 0.8612, 0.0044, 0.6545], ["N", 0.6808, 0.2207, 0.2842], ["N", 0.4943, 0.1055, 0.8468], ["O", 0.5011, 0.4422, 0.6895], ["N", 0.1079, 0.1361, 0.2758], ["Al", 0.59, 0.0669, 0.5512], ["O", 0.7926, 0.9498, 0.5885], ["O", 0.812, 0.501, 0.2393], ["Al", 0.5036, 0.7398, 0.6977], ["O", 0.4416, 0.7725, 0.4469], ["Al", 0.1384, 0.3466, 0.8585], ["O", 0.0569, 0.5308, 0.4186], ["O", 0.9246, 0.4495, 0.513], ["Al", 0.5472, 0.1526, 0.4483], ["O", 0.7716, 0.1654, 0.5468], ["Al", 0.8512, 0.0605, 0.5296], ["Al", 0.7929, 0.6274, 0.2719], ["Al", 0.4365, 0.2741, 0.7127], ["O", 0.6062, 0.6683, 0.4644], ["N", 0.1659, 0.7639, 0.5038], ["Al", 0.7729, 0.1201, 0.2909], ["O", 0.1303, 0.2094, 0.821], ["O", 0.2543, 0.0006, 0.3296], ["O", 0.5504, 0.3399, 0.766], ["O", 0.3817, 0.096, 0.2392], ["N", 0.3347, 0.384, 0.4896], ["N", 0.4338, 0.3139, 0.2832], ["Al", 0.7048, 0.79, 0.32], ["N", 0.0356, 0.1743, 0.5382], ["O", 0.2811, 0.3938, 0.8971], ["O", 0.7773, 0.7573, 0.3806], ["O", 0.3832, 0.5737, 0.3155], ["Al", 0.5998, 0.2277, 0.7973], ["Al", 0.1861, 0.9872, 0.7511], ["N", 0.3451, 0.9781, 0.7532], ["Al", 0.484, 0.0375, 0.7076], ["O", 0.9273, 0.9548, 0.8725], ["Al", 0.1701, 0.6292, 0.813], ["Al", 0.9378, 0.5077, 0.641], ["Al", 0.6191, 0.7836, 0.5766], ["Al", 0.1291, 0.1922, 0.7503], ["O", 0.0411, 0.7537, 0.3759], ["O", 0.264, 0.7859, 0.8406], ["Al", 0.3944, 0.8395, 0.6154], ["Al", 0.3496, 0.8569, 0.4707], ["O", 0.9888, 0.3337, 0.8797], ["O", 0.8793, 0.8112, 0.2798], ["O", 0.8665, 0.3958, 0.3477], ["O", 0.1858, 0.9847, 0.8249], ["O", 0.7429, 0.7152, 0.5637], ["O", 0.8566, 0.1656, 0.6684], ["O", 0.0419, 0.1203, 0.6443], ["Al", 0.1409, 0.3125, 0.4945], ["O", 0.4998, 0.014, 0.4903], ["O", 0.2778, 0.2063, 0.3854], ["Al", 0.2693, 0.8079, 0.7234], ["Al", 0.7875, 0.4263, 0.4737], ["O", 0.4651, 0.6595, 0.5436], ["Al", 0.733, 0.6512, 0.5002], ["O", 0.5495, 0.9092, 0.579], ["O", 0.5477, 0.1993, 0.5665], ["N", 0.7935, 0.645, 0.7511], ["O", 0.7179, 0.2707, 0.4422], ["N", 0.2068, 0.4432, 0.2348], ["O", 0.2439, 0.6844, 0.601], ["Al", 0.8609, 0.3934, 0.2748], ["Al", 0.2621, 0.5011, 0.7464], ["Al", 0.6304, 0.8262, 0.4363], ["Al", 0.7796, 0.8003, 0.732], ["O", 0.9927, 0.5428, 0.8121], ["O", 0.9133, 0.5267, 0.7078], ["O", 0.2642, 0.1697, 0.7278], ["N", 0.4423, 0.8609, 0.6865], ["O", 0.1398, 0.3333, 0.7157], ["O", 0.4052, 0.4746, 0.7791], ["N", 0.9796, 0.6815, 0.6215], ["Al", 0.3329, 0.9593, 0.8276], ["O", 0.901, 0.2342, 0.778], ["Al", 0.4766, 0.477, 0.3164], ["Al", 0.3996, 0.6818, 0.3725], ["O", 0.0547, 0.5469, 0.2738], ["O", 0.6327, 0.6238, 0.2887], ["Al", 0.4128, 0.5833, 0.4805], ["Al", 0.936, 0.5634, 0.375], ["O", 0.2946, 0.4327, 0.6021], ["Al", 0.9143, 0.355, 0.8242], ["O", 0.7845, 0.3926, 0.6051], ["O", 0.5293, 0.1405, 0.3775], ["Al", 0.852, 0.523, 0.7738], ["Al", 0.4059, 0.3378, 0.4303], ["O", 0.0298, 0.0077, 0.7589], ["Al", 0.3893, 0.1167, 0.6049], ["O", 0.1086, 0.8174, 0.7196], ["N", 0.5258, 0.4632, 0.3853], ["N", 0.0557, 0.9124, 0.5649], ["N", 0.7736, 0.9817, 0.464], ["N", 0.0279, 0.4125, 0.6163], ["Al", 0.3605, 0.3539, 0.5587], ["O", 0.2862, 0.1845, 0.5832], ["O", 0.5719, 0.7063, 0.6393], ["Al", 0.1121, 0.1239, 0.4071], ["Al", 0.58, 0.5294, 0.7506], ["O", 0.2236, 0.6459, 0.7449], ["Al", 0.8726, 0.1008, 0.4116], ["Al", 0.0885, 0.5772, 0.4875], ["Al", 0.7866, 0.1241, 0.7338], ["Al", 0.9519, 0.985, 0.2933], ["O", 0.8725, 0.83, 0.6673], ["O", 0.468, 0.1688, 0.6693], ["O", 0.8134, 0.5776, 0.3338], ["O", 0.3122, 0.9234, 0.4137], ["Al", 0.7096, 0.243, 0.3628], ["O", 0.9205, 0.2576, 0.2622], ["Al", 0.4528, 0.5229, 0.6411], ["O", 0.6935, 0.4743, 0.5149], ["Al", 0.3516, 0.0929, 0.3884], ["O", 0.9611, 0.0078, 0.3704], ["Al", 0.2146, 0.8348, 0.3575], ["Al", 0.0867, 0.2854, 0.2745], ["O", 0.1708, 0.4886, 0.5148], ["O", 0.8973, 0.7635, 0.4721], ["O", 0.1945, 0.4848, 0.813], ["Al", 0.2199, 0.5551, 0.2944], ["Al", 0.2034, 0.5188, 0.5866], ["O", 0.8139, 0.5416, 0.4258], ["O", 0.7747, 0.9567, 0.7192], ["Al", 0.8998, 0.7848, 0.5996], ["O", 0.5179, 0.4309, 0.5911], ["Al", 0.1267, 0.4234, 0.3982], ["Al", 0.9432, 0.7042, 0.6955], ["O", 0.3016, 0.5378, 0.4173], ["O", 0.0979, 0.9779, 0.4412], ["Al", 0.2741, 0.1457, 0.2836], ["O", 0.7632, 0.3639, 0.8103], ["O", 0.6366, 0.1342, 0.7424], ["O", 0.6023, 0.7042, 0.7431], ["Al", 0.1512, 0.7981, 0.5841], ["O", 0.1241, 0.3991, 0.3309], ["Al", 0.0331, 0.278, 0.6576], ["O", 0.7805, 0.9653, 0.289], ["O", 0.7822, 0.1327, 0.3629], ["N", 0.3175, 0.9405, 0.6016], ["N", 0.0545, 0.2479, 0.4276], ["Al", 0.537, 0.2399, 0.2648], ["Al", 0.1024, 0.0903, 0.581], ["Al", 0.0669, 0.8646, 0.4965], ["Al", 0.8828, 0.3328, 0.5684], ["O", 0.4246, 0.198, 0.4532], ["Al", 0.7033, 0.5736, 0.3832], ["H", 0.0527, 0.6067, 0.2472], ["H", 0.1591, 0.4508, 0.2024], ["H", 0.3662, 0.0059, 0.234], ["H", 0.2935, 0.4485, 0.2218], ["H", 0.3856, 0.4465, 0.8158], ["H", 0.5205, 0.131, 0.8851], ["H", 0.324, 0.4849, 0.9101], ["H", 0.9083, 0.8762, 0.8925]]}, "definitions": "The barrier for holes is the channel's valence edge less the insulator's, and that for electrons is the insulator's conduction edge less the channel's. By our own rule, the glass's valence edge passes over one filled level for every 20 anions, which in oxides usually puts it 0.2 to 0.7 eV under the highest, and with nitrogen can put it further. Its conduction edge passes over up to as many empty levels that are spread over fewer than ten atoms.", "run_times": ["r²SCAN and HSE06 on the channel in our DFT code, 2 runs (3 to 12 atoms): 24 to 45 s each on 16 vCPUs (AMD EPYC, Intel Xeon).", "melt, quench and vibrations of the glass with PET-MAD, 6 runs (130 atoms): 1,934 to 3,005 s each on 4 vCPUs (AMD EPYC).", "r²SCAN relaxation of the glass in our DFT code, 6 runs (130 atoms): 76 to 394 s each on 16 vCPUs (AMD EPYC, Intel Xeon).", "levels of the glass in our DFT code, once with HSE06 and twice with dielectric-dependent PBE0, 6 runs (130 atoms): 138 to 437 s each on 16 vCPUs (AMD EPYC, Intel Xeon).", "melt and quench of the film with PET-MAD, 16 runs (163 atoms): 1,079 to 4,240 s each on 4 vCPUs (AMD EPYC, Intel Xeon).", "relaxation of the sheet on the film with PET-MAD and D3, 16 runs (199 atoms): 601 to 981 s each on 4 vCPUs (AMD EPYC).", "r²SCAN+rVV10 relaxation of the stack in our DFT code, 16 runs (199 atoms): 67 to 233 s each on 16 vCPUs (AMD EPYC, Intel Xeon)."]}